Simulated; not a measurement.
{"formula": "K2NaRuCl6", "space_group": "C2/m", "property": "refractive index and optical absorption", "method": {"name": "r²SCAN+rVV10 by independent particles, moved to HSE06's gap, without excitons, local fields, phonons or spin–orbit coupling", "program": "dft", "known_error": "We have no test on magnets, and in our tests on 54 other crystals with direct gaps over 1.2 eV, it missed the refractive index measured below the gap by 3% on average."}, "notes": ["The onsets share the error of HSE06's gap. In our one test on a magnet of a 4d or 5d metal HSE06's gap was about 2 eV wider than the measured one, and in 44 magnetic insulators of 3d metals it missed by 0.7 eV on average.", "Coordinates of k are in the reciprocal axes of the conventional cell.", "The remaining notes are on the crystal's structure and ground state.", "Without a U, the gap in r²SCAN+rVV10 of a compound with moments on an open d shell can be several times too narrow.", "r²SCAN+rVV10 can choose the wrong magnetic order, or give one to a crystal that really has none."], "caution": "Some of these results are doubtful; see the notes after them.", "values": {"refractive_index_at_long_wavelengths": 1.81, "electronic_permittivity": 3.26, "refractive_index_at_589_nm": 2.0, "refractive_index_at_589_nm_by_polarisation": {"nearly perpendicular to the ab plane": 1.92, "at 3° from a": 2.01, "along b": 2.08}, "birefringence_at_long_wavelengths": 0.023, "birefringence_at_589_nm": 0.163, "abbe_number": null, "onset_of_direct_absorption_at_1_per_μm_eV": 2.11, "onset_above_band_gap_eV": 0.21, "onset_of_direct_absorption_at_10_per_μm_eV": 4.18, "direct_absorption_at_589_nm_per_μm": 0.92, "efficiency_of_an_ideal_solar_cell_0.5_μm_thick_by_direct_absorption_percent": 8.4}, "structure": {"cell": {"a": 11.988, "b": 6.938, "c": 7.22, "beta": 124.8}, "sites": [["K", "4i", 0.2456, 0, 0.7419], ["Na", "2a", 0, 0, 0], ["Ru", "2d", 0, 0.5, 0.5], ["Cl", "4i", 0.2678, 0, 0.1912], ["Cl", "8j", 0.0428, 0.2601, 0.3147]], "relaxed_in": "r²SCAN+rVV10", "starting_structure": "a calculated one from the Alexandria database"}, "ground_state": {"method": "r²SCAN+rVV10", "program": "dft", "energy_above_hull_meV_per_atom": 22, "magnetic_order": "ferromagnetic", "kind_of_order_is_decided_in_this_method": false}, "notes_on_the_results": {"notes": ["Every transition is moved up by 1.49 eV, which makes the least direct gap 2.07 eV, as in HSE06. The band gap in HSE06 is 1.90 eV, and without phonons nothing is absorbed between the two.", "The transition across r²SCAN+rVV10's least direct gap, at the zone-boundary point k = (1, 0, 0), is forbidden or nearly so: its Kane energy 2|p|²/m is under 0.01 eV. No transition at that point up to 3.0 eV higher has a mean Kane energy of 1 eV.", "The polarisations' onsets lie close together: their spread, from where one reaches 1 per μm to where all do, is 0.08 eV.", "Up to 9 eV, the mean ε₂, smoothed by 0.1 eV, has peaks of 0.86 at 2.3 eV, 1.2 at 4.4 eV, 3.5 at 6.0 eV and 4.1 at 7.5 eV.", "Light of 589 nm lies above the direct gap, so the index there is the real part of a complex one, which we haven't tested and which can change fast with the wavelength. The mean index doesn't rise from 656 nm to 486, where it is 1.89 and 1.76, so it has no Abbe number.", "Sunlight (AM1.5G) offers 16.9 mA/cm² above the band gap of 1.90 eV, of which a film 500 nm thick on a mirror, with no reflection at its front, absorbs 5.8 by direct transitions. With only the radiative loss of a perfect absorber with that gap, a film's efficiency would be 8.4%. That is as uncertain as the absorption near the edge.", "The shift exceeds the gap that it corrects, so the strength of the absorption near the edge is uncertain. Where that absorption is strong, the index is uncertain too, even at long wavelengths. In a magnet one shift for all transitions is crude, and those within an ion's own shell, which colour many such crystals, are missing.", "The remaining notes are on the crystal's structure and ground state.", "The crystal's relaxation began in space group Fm-3m with 10 atoms in the primitive cell, and didn't keep that symmetry.", "The magnetic order is undecided, since the lowest states are too close to rank with confidence.", "The gap depends on the order: in r²SCAN+rVV10 and on the same k-points, another state, with opposed spins and no net moment, has a gap that is 0.15 eV wider.", "The ground state leaves out spin–orbit coupling, which is strong on Ru, and can change or remove the moments, and with them the order and any gap."]}, "run_times": {"this_property": ["HSE06 single point with band energies (10 atoms, 3×3×3 k-mesh, bands at 6 k-points, spin-polarised): 38 s on 16 vCPUs (Intel Xeon).", "r²SCAN+rVV10 single point with independent-particle optics (10 atoms, 160 k-points, 80-point k-mesh for the optics, 94 bands, k·p interpolation between the k-points, spin-polarised): 68 s on 16 vCPUs (Intel Xeon).", "r²SCAN+rVV10 single point with independent-particle optics (10 atoms, 160 k-points, 1 k-point for the optics, 21 empty bands, spin-polarised): 56 s on 16 vCPUs (Intel Xeon).", "Together these used 43 vCPU-minutes."]}}